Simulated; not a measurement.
{"formula": "Cu2AlCrO4", "space_group": "P-3m1", "property": "magnetic ground state among collinear orders", "method": {"name": "r²SCAN+U (U = 1 eV on Cr)", "program": "dft", "known_error": "On oxides and halides with a U in our tests, it told rightly whether a magnet has a net moment or is an antiferromagnet in 158 of 184, missed measured ordered moments by 0.3 μB on average, and gave an order to 10 of 11 that really have none. Its competing phases and elements may have used one too. Put on one zero, their energies agreed within 0.13 meV per atom in nine of ten, but about one magnetic run in fifty ended in another state."}, "notes": ["The moments are spins alone, and a site's is that within a sphere whose radius is about 0.4 of its atom's shortest bond.", "r²SCAN binds monovalent Cu in oxides too weakly against divalent Cu and the metal, by about 0.1 eV for each Cu atom in our test against measurement. So it makes Cu₂O unstable against CuO and Cu, though the real one is stable.", "In our tests on oxides, the gap in r²SCAN with a U missed measured ones by 0.5 eV on average, and was about as often too wide as too narrow."], "caution": "Some of these results are doubtful; see the notes after them.", "structure": {"cell": {"a": 2.9, "c": 11.388}, "sites": [["Cu", "2d", "1/3", "2/3", 0.2467], ["Al", "1a", 0, 0, 0], ["Cr", "1b", 0, 0, 0.5], ["O", "2d", "1/3", "2/3", 0.0833], ["O", "2d", "1/3", "2/3", 0.4082]], "relaxed_in": "r²SCAN+U (U = 1 eV on Cr)", "starting_structure": "a calculated one from the Open Quantum Materials Database"}, "values": {"magnetic_order": "antiferromagnetic", "kind_of_order_is_decided_in_this_method": true, "net_moment_μB_per_formula_unit": 0.0, "site_moments_μB": {"Cr": [2.4, -2.4]}, "list_of_orders": [{"order": "the ground state's order (spins opposed in 2/3 of the Cr–Cr pairs at 2.91 Å, 1/3 at 5.05 Å and all at 11.35 Å)", "energy_meV_per_magnetic_atom": -24}, {"order": "spins opposed in 2/3 of the Cr–Cr pairs at 2.91 Å, 1/3 at 5.05 Å and none at 11.35 Å", "energy_meV_per_magnetic_atom": -24}, {"order": "spins opposed in 2/3 of the Cr–Cr pairs at 2.91 Å, 1/3 at 5.05 Å and half at 11.35 Å", "energy_meV_per_magnetic_atom": -24}, {"order": "spins opposed in 2/3 of the Cr–Cr pairs at 2.91 Å, 2/3 at 5.05 Å and none at 11.35 Å", "energy_meV_per_magnetic_atom": -23}, {"order": "parallel spins", "energy_meV_per_magnetic_atom": 0}]}, "ground_state": {"method": "r²SCAN+U", "program": "dft", "energy_above_hull_meV_per_atom": 9}, "notes_on_the_results": {"notes": ["By their coarse meshes of k-points, the list's energies can be several meV off.", "Spins are opposed in 2/3 of the Cr–Cr pairs at 2.90 Å.", "This is the lowest state found from nine collinear starts. The list's distances and energies, per Cr, are from rougher runs with fewer k-points, on the structure relaxed from parallel spins. With the two compared states relaxed and with the full k-points, this state lies 32 meV per Cr below parallel spins. The list leaves out further states, from −23 up.", "By our own fit to the orders' energies, the Cr–Cr pairs at 2.91 Å favour opposed spins, yet this order has 1/3 of them parallel. So a non-collinear order, which this search leaves out, is likely to be lower on the undistorted crystal, although this order's distortion can make up for that.", "In its magnetic order, a distortion strains the crystal by up to 0.2% and shifts atoms by up to 0.02 Å, which is averaged out in the structure that is given."]}}